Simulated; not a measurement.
{"formula": "HfPd8Zn2", "space_group": "C2/m", "property": "orbital make-up of the electronic states", "method": {"name": "r²SCAN, with Löwdin's projections of the states", "program": "our DFT code", "known_error": "In our tests on 61 crystals, our DFT code and VASP agreed within 0.05 eV on a centre and 1 point on a share nine times in ten, but another choice of orbitals often changes a share by 10 to 60% of itself, and typically moves a centre by 0.1 eV, or by 0.3 for an early metal's d and 0.7 for a metal's p."}, "notes": ["Our DFT code projects the states on free atoms' orbitals, made orthogonal by Löwdin's method, and our own script averages over energy, so counts and shares are approximate.", "A shell's centre is the mean energy of the middle 80% of its filled states, over all its element's atoms, and its marks are the means around their 10% and 90% points. Its count includes its share of the bonds, so a formally empty shell has one too.", "In our tests against measurement (in arXiv:1505.05245 and arXiv:2007.11150), r²SCAN put the d states of Zn and Cd 1.6 to 3.2 eV too high.", "Energies are from the Fermi level, and states are counted down to −12 eV, or −17 for Hf 5d and Zn 3d. A shell may have gaps between its marks, so its centre is a mean and needn't be a level. Weight in a distant band can pull a mark far out, and the centre too.", "Densities of states are of both spins, and are converged to about 5%, except beside narrow peaks and in dips. Those at the Fermi level are averaged over about 0.1 eV, so beside a steep edge they take in its tail.", "The rest of the states lies in shells that aren't named, such as most elements' outer s, or in no orbital, as between the atoms. Most metals' empty p shells aren't projected on, so their neighbours' counts and shares take in part of that weight.", "These states are calculated without spin–orbit coupling, which would split Hf 5d."], "structure": {"cell": {"a": 13.881, "b": 4.025, "c": 6.221, "beta": 107.86}, "sites": [["Hf", "2a", 0, 0, 0], ["Pd", "4i", 0.0998, 0, 0.463], ["Pd", "4i", 0.1813, 0, 0.9241], ["Pd", "4i", 0.3568, 0, 0.801], ["Pd", "4i", 0.4566, 0, 0.2719], ["Zn", "4i", 0.2776, 0, 0.3521]], "relaxed_in": "r²SCAN", "starting_structure": "a calculated one from the Alexandria database"}, "values": {"filled_shells": {"Hf 5d": {"electrons_per_atom": 2.6, "centre_eV": -3.43, "lower_mark_eV": -5.0, "upper_mark_eV": -0.9}, "Pd 4d": {"electrons_per_atom": 9.4, "centre_eV": -2.94, "lower_mark_eV": -4.8, "upper_mark_eV": -1.1}, "Zn 3d": {"electrons_per_atom": 10.0, "centre_eV": -7.25, "lower_mark_eV": -7.4, "upper_mark_eV": -6.6}}, "states_at_the_fermi_level_per_eV_per_atom": 0.5, "mean_states_per_eV_per_atom_in_ranges_from_the_fermi_level": {"−1.5 to 0 eV": 0.9, "−0.3 to 0 eV": 0.36, "0 to 0.3 eV": 0.45, "0 to 1.5 eV": 0.38}, "shares_at_the_fermi_level_percent": {"Pd 4d": 47, "Hf 5d": 14, "the rest": 38}, "states_at_the_fermi_level_per_eV_per_atom_of_its_element": {"Hf 5d": 0.76, "Pd 4d": 0.33, "Zn 3d": 0.01}}, "ground_state": {"method": "r²SCAN", "program": "our DFT code", "energy_above_hull_meV_per_atom": 57, "magnetic_order": "none"}, "notes_on_the_results": {"notes": ["Within 1.5 eV of the Fermi level the density of states, per eV and atom and averaged over about 0.1 eV, is highest (1.65) at the lower end of that range. Within 1.5 eV of the Fermi level it is lowest (0.25) at the upper end of that range."]}, "run_times": {"this_property": ["Our DFT code, r²SCAN single point with density of states (11 atoms, 486 k-points, 3,179-point k-mesh for the density of states): 95 s on 16 vCPUs (Intel Xeon)."]}}